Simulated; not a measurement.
{"film": "amorphous In–Zn oxide (In:Zn = 5:1)", "defect": "an oxygen vacancy", "method": "Plane-wave PAW DFT in VASP 6.6.1, with the potentials In_d, Ga_d_GW, Zn, O and H, at 450 eV, in a periodic amorphous cell of about 72 metal atoms, made self-consistent at the one k-point (¼, ¼, ¼). Each run begins with a rough one in PBEsol, which in a charged cell gives a BRMIX warning, as it starts from neutral atoms. Every run is a single point at a structure that r²SCAN relaxed in our DFT code, in a cell that a learned potential had quenched. A defect's structure is a minimum from a search about one site. It needn't be the lowest there, nor its charge the stable one. The cell has one defect for about 100 O, and a uniform background cancels any charge. Its O are matched to the perfect film's by the least movement, which also names any vacant site, and a distance from the defect is from the nearest of that site and its H. The O K edge is the absorption of X-rays by one O's 1s electron, in the dipole approximation, as the mean of three polarisations. The cell is made self-consistent, without spin, with a whole 1s electron or half of one taken from that O and from the cell, in the meta-GGA r²SCAN or LAK. With that density held, the empty levels are found at four special k-points. A line's energy is its level, plus the cost in total energy of the whole hole in the same functional, plus one constant for each method, which puts crystalline ZnO's highest peak at 537.6 eV, the median of seven published spectra, which span 1.1 eV. Lines are Gaussians, 1 eV wide at half height, and there are no vibrations or excitations of a second electron. Everything is for 528 to 548 eV. The edge is where the cross-section first reaches 0.25 Mb, the mean energy is weighted by it, and a peak is a maximum that stands out by 3% of the highest. An initial-state shift is the depth of r²SCAN's 1s level with no hole, less the mean in the perfect cell. For that, the levels of the half of the atoms that lie furthest from the defect are aligned with the perfect cell's. The O is the hydroxyl's, or at a vacancy the one within 4 Å whose level the vacancy changes most, up or down. It's compared with the O at the same site of the perfect film. A film's spectrum would be the mean over all its O. In, Ga and Zn count as bonded to O within 2.65, 2.35 and 2.5 Å, and to H within 2.45, 2.2 and 2.25, and H to O within 1.3.", "film's_making": "The film is modelled by 7 cubic, periodic and stoichiometric cells of 174 atoms, with no surface and no hydrogen of their own. A learned potential cooled each from a melt, at 30 K/ps from 1,900 to 700 K, at no pressure. Most compositions were cooled more slowly, but those like this one then tend to crystallise. 1 more of this film's cells was dropped for beginning to crystallise. r²SCAN relaxed the cells to zero pressure, though a cube keeps a shear stress of about 1 GPa, and aged them: it put a vacancy (neutral, and +2) or a proton at each O, or a hydride beside each metal atom, relaxed, undid that and relaxed again, and kept any form that was over 0.04 eV lower with no O–O or metal–metal bond. A wider search can still find lower ones. A sputtered or ALD film isn't made so, and its structure may differ.", "known_errors": "At three sites in r²SCAN with a whole hole, a 3×3×3 mesh in place of the four k-points changed the cross-section by 1% on average, and moved the edge and peaks by at most 0.1 eV, though a faint peak can come or go. No larger cell was tried, and no second code has repeated a spectrum.", "lab_check": "Six measured peaks of crystalline β-Ga₂O₃, In₂O₃ and Mg(OH)₂ were compared with our nearest ones. On the scale that we had fixed beforehand, from the highest peaks of ZnO and MgO, r²SCAN's with a whole hole were 1.0 eV off on average, or 30% of the peaks' spacing, which misses our bar of 15%. That matched different peaks of MgO, so after seeing the spectra we set the scale here on ZnO alone. On it the miss is 0.5 eV (15%) with a whole hole in either functional, which is no fresh test. Half a hole does as well on the oxides, but gives no separate first peak in the hydroxide. The heights weren't checked, and we found no measured spectrum of a film like these or of a defect.", "series": "O K edges: oxygen vacancies in amorphous In–Zn oxide (In:Zn = 5:1)", "cell": {"name": "cell 3, site 139", "atoms_with_no_defect": "In60 Zn12 O102", "side_Å": 13.24, "film's_density_g/cm³": 6.63}, "charge": "0", "metals_about_the_vacant_site_in_the_perfect_film": "In3Zn", "atoms_within_4_Å_of_the_defect_or_described_below,_by_their_numbers_in_this_cell,_xyz_in_Å": "the vacant site: 0.00 0.00 0.00; In 47: 0.39 -1.17 1.54; In 22: -1.18 -1.49 -1.01; In 20: 1.15 0.76 -2.07; O 170: -0.77 -0.21 -2.66; O 97: 2.63 0.86 -0.40; O 159: -0.71 -2.82 0.54; O 84: -2.90 -0.30 -0.87; O 151: -0.29 2.26 -2.12; O 119: 1.89 -2.41 0.58; O 96: 2.02 -0.18 2.48; O 80: -0.69 2.82 1.40; O 146: -2.51 0.25 2.08; Zn 65: -2.46 1.95 1.16; In 50: 2.60 1.62 1.64; In 23: 3.14 -1.33 -0.73; O 123: 0.11 -2.73 -2.34; In 3: -2.41 1.23 -2.40; In 29: -0.74 3.59 -0.57; O 72: 2.49 -0.77 -2.65; O 113: -2.63 2.58 -0.71; O 81: -0.38 -1.88 3.35; Zn 69: -2.23 -1.68 2.84", "about_this_form": ["In r²SCAN this form's highest filled level lies over the conduction edge or within 0.3 eV of it, so in a larger cell the band may take its electrons."], "O": "atom 80", "is": "the most changed O within 4 Å", "neighbours_(and_how_many_O_each_metal_has)": "Zn at 1.99 Å (4 O), In at 2.11 Å (6 O), In at 2.12 Å (5 O)", "from_the_defect_Å": 3.23, "in_the_perfect_film": "Zn at 2.07 Å (4 O), In at 2.20 Å (5 O), In at 2.21 Å (6 O), In at 2.27 Å (5 O)", "moved_from_there_Å": 0.63, "initial-state_shift_in_r²SCAN_eV": 0.04, "of_which_the_change_from_the_perfect_film_eV": -0.4, "absorption_in_the_perfect_film": {"cross-section_in_Mb_at_every_0.5_eV_from_528_eV": {"r²SCAN, whole hole": "0.00 0.00 0.00 0.00 0.01 0.03 0.10 0.27 0.60 1.03 1.18 0.93 0.67 0.64 0.76 0.85 0.80 0.66 0.52 0.47 0.60 0.71 0.65 0.55 0.49 0.42 0.40 0.42 0.40 0.38 0.34 0.30 0.27 0.27 0.29 0.33 0.35 0.36 0.37 0.39 0.41", "r²SCAN, half a hole": "0.00 0.00 0.00 0.01 0.03 0.08 0.17 0.32 0.61 1.03 1.22 1.00 0.79 0.81 0.93 1.03 0.95 0.76 0.61 0.66 0.79 0.79 0.74 0.74 0.66 0.59 0.56 0.53 0.50 0.44 0.37 0.33 0.32 0.33 0.35 0.37 0.39 0.39 0.41 0.43 0.45", "LAK, whole hole": "0.00 0.00 0.00 0.00 0.01 0.04 0.11 0.30 0.66 1.07 1.16 0.92 0.67 0.64 0.76 0.81 0.73 0.61 0.48 0.43 0.55 0.67 0.64 0.54 0.48 0.40 0.38 0.40 0.40 0.39 0.34 0.29 0.27 0.27 0.29 0.32 0.35 0.36 0.36 0.38 0.40"}, "peaks_in_eV_(and_Mb)": {"r²SCAN, whole hole": "532.9 (1.19), 535.5 (0.85), 538.5 (0.71)", "r²SCAN, half a hole": "532.9 (1.22), 535.5 (1.03), 538.2 (0.81)", "LAK, whole hole": "532.8 (1.18), 535.4 (0.82), 538.6 (0.68)"}, "edge_eV": {"r²SCAN, whole hole": 531.46, "r²SCAN, half a hole": 531.29, "LAK, whole hole": 531.4}, "mean_energy_eV": {"r²SCAN, whole hole": 538.08, "r²SCAN, half a hole": 538.13, "LAK, whole hole": 538.03}}, "absorption_with_the_defect": {"cross-section_in_Mb_at_every_0.5_eV_from_528_eV": {"r²SCAN, whole hole": "0.00 0.00 0.00 0.01 0.05 0.13 0.23 0.39 0.74 1.10 1.10 0.87 0.67 0.59 0.58 0.55 0.51 0.45 0.43 0.49 0.61 0.67 0.59 0.48 0.42 0.40 0.43 0.48 0.55 0.56 0.51 0.44 0.41 0.45 0.45 0.41 0.39 0.38 0.37 0.35 0.35", "r²SCAN, half a hole": "0.00 0.00 0.01 0.04 0.11 0.18 0.25 0.41 0.73 1.09 1.22 1.12 0.90 0.76 0.68 0.64 0.58 0.53 0.53 0.61 0.73 0.75 0.68 0.58 0.52 0.51 0.51 0.58 0.68 0.69 0.59 0.49 0.50 0.52 0.49 0.47 0.45 0.43 0.40 0.39 0.40", "LAK, whole hole": "0.00 0.00 0.00 0.01 0.06 0.15 0.23 0.42 0.79 1.12 1.09 0.84 0.64 0.57 0.56 0.53 0.49 0.43 0.41 0.46 0.58 0.65 0.58 0.47 0.40 0.38 0.41 0.46 0.53 0.57 0.52 0.44 0.41 0.45 0.45 0.40 0.38 0.37 0.36 0.35 0.35"}, "peaks_in_eV_(and_Mb)": {"r²SCAN, whole hole": "532.7 (1.15), 538.4 (0.67), 542.3 (0.57), 544.8 (0.46)", "r²SCAN, half a hole": "533.0 (1.22), 538.3 (0.76), 542.3 (0.70), 544.4 (0.52)", "LAK, whole hole": "532.7 (1.16), 538.5 (0.65), 542.4 (0.57), 544.8 (0.46)"}, "edge_eV": {"r²SCAN, whole hole": 531.11, "r²SCAN, half a hole": 531.0, "LAK, whole hole": 531.07}, "mean_energy_eV": {"r²SCAN, whole hole": 538.37, "r²SCAN, half a hole": 538.36, "LAK, whole hole": 538.33}}, "change_from_the_perfect_film_eV": {"edge": {"r²SCAN, whole hole": -0.35, "r²SCAN, half a hole": -0.29, "LAK, whole hole": -0.33}, "mean energy": {"r²SCAN, whole hole": 0.29, "r²SCAN, half a hole": 0.23, "LAK, whole hole": 0.3}}, "run_times": ["r²SCAN ground state, with core levels and field gradients, in VASP, 2 runs (173 to 174 atoms): 589 to 604 s each on 16 vCPUs (AMD EPYC).", "r²SCAN single point with a core hole, and its absorption at that density, in VASP, 2 runs (173 to 174 atoms): 2,034 to 2,579 s each on 16 vCPUs (Intel Xeon).", "r²SCAN single point with half a core hole, and its absorption at that density, in VASP, 2 runs (173 to 174 atoms): 2,352 to 2,407 s each on 16 vCPUs (AMD EPYC, Intel Xeon).", "LAK single point with a core hole, and its absorption at that density, in VASP, 2 runs (173 to 174 atoms): 1,718 to 1,939 s each on 16 vCPUs (AMD EPYC).", "LAK ground state, with core levels and field gradients, in VASP, 2 runs (173 to 174 atoms): 675 to 907 s each on 16 vCPUs (AMD EPYC, Intel Xeon)."]}